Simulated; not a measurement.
{"material": "LaPb₃ on Ge(111)", "family": "metallic compounds on silicon and germanium", "design": {"semiconductor": "Ge", "face": "(111)", "contact": "LaPb3"}, "name": "LaPb₃ on Ge(111)", "semiconductor": "Ge", "semiconductor_face": "(111)", "contact": "LaPb3", "contact_structure": "relaxed from COD 1538830", "contact_space_group": "Pm-3m", "spin": "none, so any magnetic order is left out", "terminating_element": null, "segregated_element": null, "method": "Periodic cells of alternating semiconductor and contact, each with two interfaces and its own orientation of the contact, which takes the strain. The learned potential PET-MAD chose each cell's endings and arrangement. Our DFT code then relaxed all but the semiconductor's middle in r²SCAN (PAW, 480 eV). A barrier joins r²SCAN's Fermi level to the bulk's HSE06 band edges through the electrostatic potential in that middle, with spin–orbit coupling in the valence edge. It and the interface energy are means of the cell's two interfaces. The interface energy is against the bulk semiconductor and the strained contact, whose strain energy is the learned potential's, at the chemical potentials given, which are in the middle of any range that is left free, and against the pure element for any added atoms. That with no reservoir has each cell at the potentials that favour it least, of those that the two crystals allow. A relaxation has settled once its forces are under 0.12 eV/Å and the next step promises under 0.03 eV, or once they are under 0.35 eV/Å and two steps have gained under 0.03 eV.", "check_against_measurements": {"summary": "This method failed its comparison with measurements on such contacts. Against published barriers of 12 compound contacts on Si and Ge, half of them sputtered nitrides and most with one reading, it was 0.30 eV off (root mean square). The difference between two contacts was 0.36 eV off, which is worse than the 0.26 eV of predicting none, and had the right sign in only 7 of 18 pairs that differ by 0.2 eV or more. Three of the nitrides, including the worst miss, had an amorphous layer at the interface, which the calculation lacks, but it fails without them too. SiGe and interface energies are unchecked. So these values are this method's, and aren't known to be a real contact's.", "properties": {}}, "known_limit": "In the comparison with measurements, six of the seven contacts on Ge whose electron barriers were calculated under 0.35 eV measure 0.49 to 0.60 eV. So a low calculated electron barrier on Ge, or a high one for holes, is probably not a real contact's.", "notes": ["every interface is clean and at 0 K; the search lets the outer 3 to 4 Å of each crystal mix, which for a reactive metal can take up most or all of the contact, as that may be only 11 Å thick", "the search is short and can miss the lowest arrangement, and the barriers have no image lowering or band bending", "the k-mesh is shifted to leave out the zone's centre, so states at a band's very edge aren't sampled; a negative barrier means that the Fermi level lies in the band, and its size is rough", "VASP supplied the band edges' small steps from the k-mesh to the true extrema, and the spin–orbit shift"], "electron_barrier_eV": 0.44, "hole_barrier_eV": 0.21, "hse06_band_gap_eV": 0.65, "interface_energy_J_per_m2": 0.1, "interface_energy_with_no_reservoir_J_per_m2": 0.62, "values_are": "means over the cells", "cells_without_a_result": 0, "barrier_standard_error_eV": 0.1, "barrier_standard_error_is": "from the 0.14 eV by which such a contact's cells usually scatter", "chemical_potentials_against_the_elements_eV": {"Ge": 0.0, "La": -1.1, "Pb": -0.37}, "cells": [{"contact_face": "(111)", "contact_strains_percent": [-0.7, -0.7], "area_angstrom2": 41.8, "formula": "Ge44La7Pb11", "electron_barrier_eV": 0.42, "hole_barrier_eV": 0.23, "interface_energy_J_per_m2": 0.05, "k_mesh": [4, 4, 1], "largest_force_eV_per_angstrom": 0.092, "relaxation_settled": true, "thickest_mixed_layer_angstrom": 0.0, "contact_atoms": 18, "contact_atoms_over_3.6_angstrom_from_the_semiconductors": 11, "structure_from_the_learned_potential": {"lattice_angstrom": [[0.0, 6.951, 0.0], [-6.02, -3.476, 0.0], [1.972, -1.268, 37.204]], "species": ["Pb", "Pb", "Pb", "La", "La", "La", "Ge", "Ge", "Ge", "Ge", "Ge", "Ge", "Ge", "Ge", "Ge", "Ge", "Ge", "Ge", "Ge", "Ge", "Ge", "Ge", "Ge", "Ge", "Ge", "Ge", "Ge", "Ge", "Ge", "Ge", "Ge", "Ge", "Ge", "Ge", "Ge", "Ge", "Ge", "Ge", "Ge", "Ge", "Ge", "Ge", "Ge", "Ge", "Ge", "Ge", "Ge", "Ge", "Ge", "Ge", "La", "Pb", "Pb", "La", "La", "Pb", "Pb", "Pb", "La", "Pb", "Pb", "Pb"], "cartesian_positions_angstrom": [[-1.004, 5.828, -14.077], [-0.961, 2.419, -14.077], [-3.921, 0.588, -13.956], [-4.031, 4.062, -13.761], [-2.085, 0.894, -11.095], [-5.931, 0.674, -11.25], [-2.763, 4.326, -10.958], [-5.221, 3.841, -11.008], [-4.011, -0.051, -8.806], [-5.948, -3.496, -8.628], [-2.022, 3.492, -8.66], [-2.033, 1.124, -7.82], [-5.967, 1.118, -7.799], [-3.994, -2.28, -7.744], [-2.007, 1.158, -5.325], [-4.013, -2.317, -5.325], [0.0, 4.634, -5.325], [0.0, 2.317, -4.506], [-2.007, 5.793, -4.506], [-4.013, 2.317, -4.506], [0.0, 2.317, -2.048], [-2.007, -1.158, -2.048], [-4.013, 2.317, -2.048], [-4.013, 0.0, -1.229], [0.0, 6.951, -1.229], [-2.007, 3.476, -1.229], [-4.013, 0.0, 1.229], [0.0, 0.0, 1.229], [-2.007, 3.476, 1.229], [-2.007, 1.158, 2.048], [-4.013, 4.634, 2.048], [0.0, 4.634, 2.048], [-2.007, 1.158, 4.506], [-4.013, -2.317, 4.506], [0.0, 4.634, 4.506], [0.0, 2.317, 5.325], [-2.007, 5.793, 5.325], [-4.013, 2.317, 5.325], [-2.012, 5.809, 7.779], [-4.028, 2.302, 7.794], [-6.018, -1.178, 7.794], [-2.012, 3.488, 8.552], [-4.022, -0.014, 8.641], [-6.026, 3.459, 8.65], [-2.018, 3.585, 10.999], [-4.003, 0.021, 11.119], [-0.025, 0.024, 11.131], [-2.022, 1.329, 11.899], [-6.034, 1.142, 12.022], [-4.015, -2.318, 12.027], [-1.994, -0.707, 13.981], [-5.056, -2.412, 14.756], [-4.973, 1.213, 14.767], [-1.999, 2.897, 14.652], [-4.181, -0.656, 17.663], [-1.051, 4.724, 17.329], [-1.178, 1.038, 17.373], [-4.03, 2.858, 17.633], [-0.138, 6.346, 20.337], [-3.071, 1.145, 20.423], [-0.107, 2.862, 20.463], [-3.057, 4.556, 20.434]]}, "structure_relaxed_in_r2scan": {"lattice_angstrom": [[0.0, 6.951, 0.0], [-6.02, -3.476, 0.0], [1.91, -1.233, 37.295]], "species": ["Pb", "Pb", "Pb", "La", "La", "La", "Ge", "Ge", "Ge", "Ge", "Ge", "Ge", "Ge", "Ge", "Ge", "Ge", "Ge", "Ge", "Ge", "Ge", "Ge", "Ge", "Ge", "Ge", "Ge", "Ge", "Ge", "Ge", "Ge", "Ge", "Ge", "Ge", "Ge", "Ge", "Ge", "Ge", "Ge", "Ge", "Ge", "Ge", "Ge", "Ge", "Ge", "Ge", "Ge", "Ge", "Ge", "Ge", "Ge", "Ge", "La", "Pb", "Pb", "La", "La", "Pb", "Pb", "Pb", "La", "Pb", "Pb", "Pb"], "cartesian_positions_angstrom": [[-1.017, 5.832, -14.052], [-0.929, 2.452, -14.121], [-3.925, 0.528, -13.999], [-4.015, 3.981, -13.883], [-2.123, 0.874, -11.113], [-5.9, 0.585, -11.292], [-2.748, 4.287, -10.97], [-5.213, 3.78, -11.005], [-4.023, -0.023, -8.786], [-5.953, -3.452, -8.622], [-2.04, 3.525, -8.655], [-2.03, 1.147, -7.815], [-5.969, 1.142, -7.796], [-3.997, -2.26, -7.734], [-2.007, 1.158, -5.325], [-4.013, -2.317, -5.325], [0.0, 4.634, -5.325], [0.0, 2.317, -4.506], [-2.007, 5.793, -4.506], [-4.013, 2.317, -4.506], [0.0, 2.317, -2.048], [-2.007, -1.158, -2.048], [-4.013, 2.317, -2.048], [-4.013, 0.0, -1.229], [0.0, 6.951, -1.229], [-2.007, 3.476, -1.229], [-4.013, 0.0, 1.229], [0.0, 0.0, 1.229], [-2.007, 3.476, 1.229], [-2.007, 1.158, 2.048], [-4.013, 4.634, 2.048], [0.0, 4.634, 2.048], [-2.007, 1.158, 4.506], [-4.013, -2.317, 4.506], [0.0, 4.634, 4.506], [0.0, 2.317, 5.325], [-2.007, 5.793, 5.325], [-4.013, 2.317, 5.325], [-2.009, 5.802, 7.775], [-4.023, 2.312, 7.784], [-6.014, -1.164, 7.782], [-1.998, 3.477, 8.537], [-4.004, -0.009, 8.612], [-6.016, 3.466, 8.611], [-2.017, 3.578, 10.986], [-3.996, 0.048, 11.087], [-0.017, 0.054, 11.083], [-2.001, 1.32, 11.93], [-6.022, 1.167, 11.961], [-4.004, -2.309, 11.996], [-1.944, -0.774, 13.96], [-5.057, -2.382, 14.762], [-4.974, 1.033, 14.737], [-2.084, 2.783, 14.805], [-4.116, -0.683, 17.696], [-1.037, 4.712, 17.353], [-1.11, 1.01, 17.444], [-4.04, 2.82, 17.659], [-0.092, 6.417, 20.412], [-3.148, 1.148, 20.463], [-0.126, 2.936, 20.46], [-3.061, 4.59, 20.478]]}}, {"contact_face": "(100)", "contact_strains_percent": [-0.7, -4.4], "area_angstrom2": 69.7, "formula": "Ge82La12Pb28", "electron_barrier_eV": 0.46, "hole_barrier_eV": 0.19, "interface_energy_J_per_m2": 0.15, "k_mesh": [4, 4, 1], "largest_force_eV_per_angstrom": 0.107, "relaxation_settled": true, "thickest_mixed_layer_angstrom": 0.4, "contact_atoms": 40, "contact_atoms_over_3.6_angstrom_from_the_semiconductors": 25, "structure_from_the_learned_potential": {"lattice_angstrom": [[0.0, 6.951, 0.0], [-10.033, -3.476, 0.0], [-0.795, 2.621, 44.231]], "species": ["Pb", "Pb", "Pb", "Pb", "Pb", "Pb", "Pb", "Ge", "Pb", "La", "La", "La", "Ge", "Ge", "Ge", "Ge", "Ge", "Ge", "Ge", "Ge", "Ge", "Ge", "Ge", "Ge", "Ge", "Ge", "Ge", "Ge", "Ge", "Ge", "Ge", "Ge", "Ge", "Ge", "Ge", "Ge", "Ge", "Ge", "Ge", "Ge", "Ge", "Ge", "Ge", "Ge", "Ge", "Ge", "Ge", "Ge", "Ge", "Ge", "Ge", "Ge", "Ge", "Ge", "Ge", "Ge", "Ge", "Ge", "Ge", "Ge", "Ge", "Ge", "Ge", "Ge", "Ge", "Ge", "Ge", "Ge", "Ge", "Ge", "Ge", "Ge", "Ge", "Ge", "Ge", "Ge", "Ge", "Ge", "Ge", "Ge", "Ge", "Ge", "Ge", "Ge", "Ge", "Ge", "Ge", "Ge", "Ge", "Ge", "Ge", "Ge", "La", "La", "La", "Pb", "Pb", "Ge", "Pb", "Pb", "Pb", "Pb", "Pb", "Pb", "La", "La", "La", "Pb", "Pb", "Pb", "Pb", "Pb", "Pb", "Pb", "Pb", "Pb", "La", "La", "La", "Pb", "Pb", "Pb"], "cartesian_positions_angstrom": [[-2.758, 5.59, -17.052], [-6.114, -1.294, -17.026], [-9.445, -1.273, -17.002], [-9.461, 2.182, -16.977], [-2.818, 2.095, -16.956], [-6.098, 2.176, -16.851], [-1.01, 0.349, -14.626], [-4.445, 3.439, -14.532], [-7.863, 0.715, -14.515], [-1.362, 3.755, -14.401], [-4.348, -0.012, -14.346], [-7.597, 4.215, -14.308], [-3.994, 2.393, -12.099], [-2.003, 5.814, -12.057], [-9.929, -1.197, -12.034], [-6.062, -1.155, -11.997], [-8.018, 2.231, -11.927], [-1.954, 3.46, -11.128], [-4.013, 0.022, -11.131], [-6.003, 3.474, -11.098], [0.009, 6.934, -11.088], [-8.011, -0.042, -10.97], [-1.993, 3.478, -8.65], [-4.01, 0.019, -8.649], [-6.018, 3.476, -8.635], [-10.028, 3.472, -8.628], [-8.024, -0.011, -8.545], [-4.009, 4.64, -7.811], [-1.995, 1.163, -7.799], [-6.013, 1.168, -7.784], [-10.035, 1.164, -7.78], [-8.023, -2.336, -7.773], [-8.027, -2.317, -5.325], [-4.013, 4.634, -5.325], [-6.02, 1.158, -5.325], [0.0, 4.634, -5.325], [-2.007, 1.158, -5.325], [-6.02, -1.158, -4.506], [-2.007, 5.793, -4.506], [-4.013, 2.317, -4.506], [-8.027, 2.317, -4.506], [0.0, 2.317, -4.506], [-6.02, -1.158, -2.048], [-2.007, 5.793, -2.048], [-4.013, 2.317, -2.048], [-8.027, 2.317, -2.048], [0.0, 2.317, -2.048], [-4.013, 0.0, -1.229], [0.0, 6.951, -1.229], [-2.007, 3.476, -1.229], [-6.02, 3.476, -1.229], [-8.027, 0.0, -1.229], [-4.013, 0.0, 1.229], [0.0, 6.951, 1.229], [-2.007, 3.476, 1.229], [-6.02, 3.476, 1.229], [-8.027, 0.0, 1.229], [-2.007, 1.158, 2.048], [-8.027, -2.317, 2.048], [0.0, 4.634, 2.048], [-4.013, 4.634, 2.048], [-6.02, 1.158, 2.048], [-2.007, 1.158, 4.506], [-8.027, -2.317, 4.506], [0.0, 4.634, 4.506], [-4.013, 4.634, 4.506], [-6.02, 1.158, 4.506], [0.0, 2.317, 5.325], [-6.02, -1.158, 5.325], [-8.027, 2.317, 5.325], [-2.007, 5.793, 5.325], [-4.013, 2.317, 5.325], [-2.016, 5.812, 7.772], [-4.03, 2.312, 7.78], [-10.038, -1.166, 7.784], [-6.024, -1.161, 7.8], [-8.036, 2.314, 7.81], [-2.02, 3.487, 8.538], [-4.023, 0.003, 8.627], [-6.021, 3.475, 8.653], [-8.039, -0.013, 8.65], [-10.047, 3.477, 8.636], [-2.016, 3.518, 10.961], [-4.034, 0.014, 11.09], [-5.997, 3.498, 11.136], [-8.055, -0.024, 11.135], [-10.037, 3.475, 11.1], [-2.024, 1.242, 11.913], [-0.07, 4.628, 11.992], [-3.932, 4.666, 12.037], [-6.049, 1.137, 12.056], [-8.041, -2.393, 12.117], [-1.707, 6.149, 14.264], [-5.474, 3.237, 14.391], [-8.469, -0.028, 14.364], [-1.942, 2.708, 14.498], [-5.137, -0.308, 14.628], [-8.564, 3.468, 14.557], [-0.195, 1.27, 16.835], [-3.56, 1.304, 16.96], [-3.544, 4.744, 16.989], [-6.898, 1.392, 17.027], [-6.944, -2.088, 16.96], [-0.211, 4.764, 17.005], [-1.902, -0.413, 19.504], [-8.612, -0.459, 19.508], [-5.256, 3.062, 19.568], [-1.901, 3.061, 19.578], [-8.599, 3.031, 19.609], [-5.253, -0.417, 19.589], [-0.229, 1.298, 22.111], [-6.926, 1.314, 22.115], [-3.576, 4.807, 22.107], [-3.574, 1.334, 22.117], [-0.231, 4.769, 22.096], [-6.922, -2.153, 22.109], [-1.908, -0.427, 24.656], [-8.588, -0.427, 24.685], [-5.269, 3.099, 24.71], [-1.91, 3.056, 24.65], [-8.592, 3.048, 24.669], [-5.25, -0.395, 24.631]]}, "structure_relaxed_in_r2scan": {"lattice_angstrom": [[0.0, 6.951, 0.0], [-10.033, -3.476, 0.0], [-0.771, 2.599, 44.231]], "species": ["Pb", "Pb", "Pb", "Pb", "Pb", "Pb", "Pb", "Ge", "Pb", "La", "La", "La", "Ge", "Ge", "Ge", "Ge", "Ge", "Ge", "Ge", "Ge", "Ge", "Ge", "Ge", "Ge", "Ge", "Ge", "Ge", "Ge", "Ge", "Ge", "Ge", "Ge", "Ge", "Ge", "Ge", "Ge", "Ge", "Ge", "Ge", "Ge", "Ge", "Ge", "Ge", "Ge", "Ge", "Ge", "Ge", "Ge", "Ge", "Ge", "Ge", "Ge", "Ge", "Ge", "Ge", "Ge", "Ge", "Ge", "Ge", "Ge", "Ge", "Ge", "Ge", "Ge", "Ge", "Ge", "Ge", "Ge", "Ge", "Ge", "Ge", "Ge", "Ge", "Ge", "Ge", "Ge", "Ge", "Ge", "Ge", "Ge", "Ge", "Ge", "Ge", "Ge", "Ge", "Ge", "Ge", "Ge", "Ge", "Ge", "Ge", "Ge", "La", "La", "La", "Pb", "Pb", "Ge", "Pb", "Pb", "Pb", "Pb", "Pb", "Pb", "La", "La", "La", "Pb", "Pb", "Pb", "Pb", "Pb", "Pb", "Pb", "Pb", "Pb", "La", "La", "La", "Pb", "Pb", "Pb"], "cartesian_positions_angstrom": [[-2.788, 5.61, -17.003], [-6.16, -1.293, -17.011], [-9.479, -1.337, -16.973], [-9.486, 2.199, -16.916], [-2.861, 2.118, -16.912], [-6.143, 2.257, -16.744], [-1.073, 0.341, -14.583], [-4.452, 3.585, -14.516], [-7.876, 0.74, -14.485], [-1.317, 3.726, -14.369], [-4.408, 0.032, -14.365], [-7.691, 4.314, -14.177], [-3.996, 2.393, -12.11], [-2.013, 5.799, -12.048], [-9.917, -1.205, -12.011], [-6.038, -1.16, -11.964], [-8.008, 2.21, -11.894], [-1.95, 3.441, -11.12], [-4.003, 0.013, -11.112], [-5.985, 3.465, -11.082], [-0.002, 6.918, -11.088], [-7.994, -0.063, -10.951], [-1.989, 3.471, -8.635], [-4.005, 0.016, -8.628], [-6.017, 3.466, -8.613], [-10.017, 3.463, -8.621], [-8.017, -0.012, -8.528], [-4.005, 4.629, -7.818], [-1.988, 1.15, -7.805], [-6.009, 1.156, -7.78], [-10.026, 1.155, -7.783], [-8.019, -2.343, -7.778], [-8.027, -2.317, -5.325], [-4.013, 4.634, -5.325], [-6.02, 1.158, -5.325], [0.0, 4.634, -5.325], [-2.007, 1.158, -5.325], [-6.02, -1.158, -4.506], [-2.007, 5.793, -4.506], [-4.013, 2.317, -4.506], [-8.027, 2.317, -4.506], [0.0, 2.317, -4.506], [-6.02, -1.158, -2.048], [-2.007, 5.793, -2.048], [-4.013, 2.317, -2.048], [-8.027, 2.317, -2.048], [0.0, 2.317, -2.048], [-4.013, 0.0, -1.229], [0.0, 6.951, -1.229], [-2.007, 3.476, -1.229], [-6.02, 3.476, -1.229], [-8.027, 0.0, -1.229], [-4.013, 0.0, 1.229], [0.0, 6.951, 1.229], [-2.007, 3.476, 1.229], [-6.02, 3.476, 1.229], [-8.027, 0.0, 1.229], [-2.007, 1.158, 2.048], [-8.027, -2.317, 2.048], [0.0, 4.634, 2.048], [-4.013, 4.634, 2.048], [-6.02, 1.158, 2.048], [-2.007, 1.158, 4.506], [-8.027, -2.317, 4.506], [0.0, 4.634, 4.506], [-4.013, 4.634, 4.506], [-6.02, 1.158, 4.506], [0.0, 2.317, 5.325], [-6.02, -1.158, 5.325], [-8.027, 2.317, 5.325], [-2.007, 5.793, 5.325], [-4.013, 2.317, 5.325], [-2.014, 5.818, 7.777], [-4.022, 2.321, 7.784], [-10.037, -1.155, 7.779], [-6.016, -1.149, 7.807], [-8.033, 2.326, 7.818], [-2.011, 3.487, 8.528], [-4.01, 0.012, 8.62], [-6.018, 3.481, 8.637], [-8.033, -0.013, 8.627], [-10.045, 3.488, 8.612], [-2.005, 3.533, 10.95], [-4.035, 0.02, 11.088], [-5.998, 3.506, 11.124], [-8.04, -0.011, 11.112], [-10.019, 3.493, 11.079], [-2.011, 1.259, 11.894], [-0.045, 4.645, 11.952], [-3.93, 4.664, 12.01], [-6.041, 1.14, 12.042], [-8.035, -2.386, 12.118], [-1.745, 6.072, 14.155], [-5.443, 3.249, 14.382], [-8.524, -0.031, 14.362], [-1.926, 2.717, 14.468], [-5.192, -0.342, 14.578], [-8.556, 3.361, 14.532], [-0.202, 1.237, 16.763], [-3.539, 1.28, 16.873], [-3.547, 4.772, 16.977], [-6.907, 1.376, 16.981], [-6.965, -2.125, 16.936], [-0.244, 4.822, 16.994], [-1.89, -0.471, 19.581], [-8.549, -0.426, 19.509], [-5.254, 3.021, 19.513], [-1.895, 2.993, 19.542], [-8.6, 3.064, 19.555], [-5.216, -0.437, 19.566], [-0.242, 1.314, 22.116], [-6.923, 1.314, 22.109], [-3.558, 4.789, 22.082], [-3.574, 1.34, 22.155], [-0.229, 4.794, 22.103], [-6.928, -2.188, 22.079], [-1.939, -0.453, 24.726], [-8.61, -0.391, 24.653], [-5.244, 3.103, 24.709], [-1.916, 3.019, 24.671], [-8.585, 3.106, 24.672], [-5.284, -0.401, 24.625]]}}], "notes_on_the_results": {"notes": ["the search could add or remove atoms at the chemical potentials given, as if from a reservoir, and the interface energy includes what that gained; had the two crystals been their only source, with pure elements left over, the same cells would give 0.62 J/m², or less if those elements reacted in turn"]}, "run_times": ["structure search with the learned potential PET-MAD, 2 runs (62 to 122 atoms): 252 to 536 s each on 16 vCPUs (AMD EPYC, Intel Xeon).", "r²SCAN relaxation in our DFT code, 2 runs (62 to 122 atoms): 54 to 288 s each on 16 vCPUs (Intel Xeon).", "r²SCAN single point in our DFT code (62 atoms): 228 s on 16 vCPUs (Intel Xeon).", "r²SCAN single point in our DFT code (122 atoms): 95 s on 60 vCPUs (Intel Xeon)."]}